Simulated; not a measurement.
{"formula": "Er2Au5F21", "space_group": "P-1", "property": "Bader charges", "method": {"name": "r²SCAN, with Bader's analysis of the density", "program": "our DFT code", "known_error": "In our tests on ten compounds of lanthanides with 4f in the core, our DFT code's charge on the lanthanide was 0.03 to 0.08 e higher than VASP's, and no other element's differed by more."}, "notes": ["Sites are numbered by element in the order of the structure's list, and are given only where an element's atoms differ by 0.05 e or more.", "A Bader charge is not an oxidation state: in a salt it's usually smaller, and in an alloy it also counts how the atoms share the space.", "Our own script averages the atoms' charges, and gives any maximum of the density on a bond between two like atoms of a non-metal or metalloid to those atoms.", "The values leave out spin–orbit coupling.", "The remaining notes are on the crystal's structure and ground state.", "Er is calculated as trivalent, with its 4f electrons held in the core, so their moment and levels are left out. Its PAW file is pslibrary's, regenerated with an added f projector that was set by agreement with VASP.", "The gap in r²SCAN is usually too narrow, but the 4f levels that are left out, above all Pr's and Tb's, can really lie inside a wide gap, and make the real one narrower still.", "With spin–orbit coupling a gap in r²SCAN is usually too narrow, so it needn't be nearer the real one than the gap without.", "The ground state's values with spin–orbit coupling are our DFT code's without it, plus the changes that VASP finds in r²SCAN, since our DFT code can't add it with our PAW files that hold 4f electrons in the core."], "caution": "The crystal's structure or ground state is in some doubt; see the notes after the results.", "values": {"mean_charges_e": {"Er": 2.43, "Au": 1.59, "F": -0.61}, "charges_of_unlike_sites_e": {"F1": -0.77, "F2": -0.77, "F3": -0.62, "F4": -0.6, "F5": -0.61, "F6": -0.62, "F7": -0.6, "F8": -0.63, "F9": -0.6, "F10": -0.6, "F11": -0.6, "F12": -0.59, "F13": -0.57, "F14": -0.56, "F15": -0.63, "F16": -0.64, "F17": -0.54, "F18": -0.62, "F19": -0.55, "F20": -0.64, "F21": -0.59, "F22": -0.61}, "mean_basin_volumes_Å3": {"Er": 11.6, "Au": 18.3, "F": 13.6}}, "structure": {"cell": {"a": 7.8, "b": 8.969, "c": 11.773, "alpha": 89.11, "beta": 87.16, "gamma": 87.37}, "sites": [["Er", "2i", 0.1641, 0.183, 0.9969], ["Er", "2i", 0.1763, 0.3134, 0.4948], ["Au", "2i", 0.058, 0.507, 0.7881], ["Au", "2i", 0.0609, 0.9808, 0.7004], ["Au", "2i", 0.3167, 0.7199, 0.4049], ["Au", "2i", 0.3369, 0.7769, 0.0938], ["Au", "2i", 0.477, 0.7485, 0.7607], ["F", "1a", 0, 0, 0], ["F", "1g", 0, 0.5, 0.5], ["F", "2i", 0.0047, 0.1449, 0.4214], ["F", "2i", 0.0711, 0.3967, 0.0876], ["F", "2i", 0.082, 0.1237, 0.1878], ["F", "2i", 0.0735, 0.7235, 0.3747], ["F", "2i", 0.0954, 0.3861, 0.3106], ["F", "2i", 0.0984, 0.7322, 0.0727], ["F", "2i", 0.1443, 0.1111, 0.812], ["F", "2i", 0.201, 0.4135, 0.6679], ["F", "2i", 0.2052, 0.3965, 0.8904], ["F", "2i", 0.2041, 0.0859, 0.5903], ["F", "2i", 0.29, 0.7154, 0.8672], ["F", "2i", 0.3194, 0.7411, 0.6427], ["F", "2i", 0.3242, 0.9705, 0.0156], ["F", "2i", 0.3355, 0.5063, 0.4446], ["F", "2i", 0.3068, 0.9232, 0.3578], ["F", "2i", 0.3417, 0.2111, 0.3539], ["F", "2i", 0.3577, 0.5914, 0.1745], ["F", "2i", 0.3728, 0.2448, 0.1109], ["F", "2i", 0.4262, 0.1843, 0.8837], ["F", "2i", 0.4428, 0.2687, 0.5647]], "relaxed_in": "r²SCAN", "starting_structure": "a measured one from the Crystallography Open Database"}, "ground_state": {"method": "r²SCAN", "program": "our DFT code", "energy_above_hull_meV_per_atom": 0, "magnetic_order_without_4f_moments": "none"}, "notes_on_the_results": {"notes": ["The basins leave out 2% of the cell, where the density is under 0.001 electrons per bohr³.", "The remaining notes are on the crystal's structure and ground state.", "The ground state's band edges weren't searched for again with spin–orbit coupling, so its gap with that may be too wide."]}, "run_times": {"this_property": ["Our DFT code, r²SCAN single point with Bader charges (56 atoms, 48 k-points): 87 s on 16 vCPUs (AMD EPYC)."]}}